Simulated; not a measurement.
{"property": "binding energies and charge levels of a defect pair", "host": "germanium", "formula": "Ge", "space_group": "Fd-3m", "defect": "N on a site of Ge next to P on a site of Ge", "symbol": "N_Ge–P_Ge", "method": "The defects' values and the gaps are calculated by DFT, and not measured. The main ones are the hybrid HSE06's, with r²SCAN's beside them where those were obtained. The program is the DFT code, a plane-wave PAW code, at 420 eV, with one mean-value k-point in each supercell. In every functional the cell is held at r²SCAN's lattice, and the host's sites and the distances between them are r²SCAN's. At each charge r²SCAN relaxed many starts in the small cell (sites, bonds made or broken, spins and random moves), and the best of those in the main cell. HSE06 then relaxed the best few at the charges that might be stable, with further starts where a carrier might settle on one atom. In the main cell the lowest states' energies add r²SCAN's change from that k-point to a 2×2×2 mesh. Charged cells have Kumagai and Oba's correction (Phys. Rev. B 89, 195205), by our own code, with the static permittivity. Band edges are the perfect crystal's in the same functional, a hybrid's from a coarse mesh plus r²SCAN's change to a fine one, and they aren't shifted to the measured gap. As a check of the size, r²SCAN's lowest structures were relaxed again in the large cell. There is no spin–orbit coupling, dispersion term or vibrational energy. Each run's spin is collinear and fixed. Open shells with no net spin were tried only on dangling bonds in a covalent crystal, or where some moments had turned over by themselves. Holes on separate anions were mostly tried only with parallel spins, so their net spin is undecided.", "known_error": "Against 60 measured levels of pairs, most of them in Si and none a deep one in an oxide, this method's HSE06 missed by 0.09 eV on average and by at most 0.42, so close levels or spins may be in the wrong order, and 14 of the 60 came out metastable or at or beyond a band's edge. Against 18 measured binding energies HSE06 missed by 0.21 eV on average and by at most 0.74, nearly always binding too strongly. Other functionals' values weren't checked against measurements. Levels in wide-gap oxides and nitrides are probably less sure, since they move with the share of exact exchange. The large cell moved about 95% of r²SCAN's levels and bindings by 0.09 eV or less, though it tends to move a layered host's further. Searching 61 defects again, with three times the random moves, found a lower state in HSE06 for 5 of them, by 0.2 to 0.5 eV, and at 7 of 183 stable charges.", "definitions": "The two parts are nearest neighbours of their kinds of site, and an interstitial lies beside its partner or on an atom beside it. A binding energy is the separate parts' energy less the pair's, so it's positive where they attract. At a fixed charge the parts share it in the cheapest way that their counted states allow, which may leave a hole (h⁺) or an electron (e⁻) to the crystal. At a given Fermi level each has its own stable charge, and electrons come and go at that level. A neutral defect is the lowest of its neutral state and its charged ones with their carriers given to the crystal, at the band's edge or self-trapped. Each charge has the lowest sites, shape and spin that were found for it, so a level may join states on unlike sites. Levels are thermodynamic. Stable charges, structures and unlabelled values are HSE06's. A level at or just beyond an edge is of a localised state, and may lie inside the real gap, above all where HSE06's is too narrow. Another functional's values are for the same charges, from its own valence band, and may lie outside its own gap. They're left out where no such state was obtained in it, or its lowest isn't counted. A state isn't counted if a carrier has over 30% of its weight spread on the far half of the atoms, so shallow, hydrogen-like levels are missing, and such a donor or acceptor shows as charged across the gap. Nor is one in which the host breaks down at an extreme charge, by joining its anions with more holes than the parts bring or by further atoms leaving their sites, though most that have a milder charge's shape do count, as do most pairs with v_O at +2. Such states weren't searched in full. A state's energy is its cell's less the perfect cell's, with its electrons exchanged at the valence band's top and no reservoir for its atoms. Its nearest atoms are in Å from its middle. An atom's moment is the spin in its share of the cell, which can be a neighbour's dangling bond's. A small v is a vacancy.", "notes_with_values_in_HSE06_unless_they_name_another_method": [], "band_gap_eV": {"HSE06": 0.75, "r2SCAN": 0.35}, "binding_energies": {"at_fixed_charge": [{"reaction": "N_Ge(-1) + P_Ge(+1) → N_Ge–P_Ge(0)", "binding_eV": {"HSE06": 1.12, "r2SCAN": 1.08, "r2SCAN_in_the_large_cell": 1.09}}], "by_fermi_level_in_HSE06": [{"fermi_level": "the valence band's top", "reaction": "N_Ge(+1) + P_Ge(+1) + 2 e⁻ → N_Ge–P_Ge(0)", "binding_eV": {"HSE06": 0.44}}, {"fermi_level": "mid-gap", "reaction": "N_Ge(0) + P_Ge(+1) + e⁻ → N_Ge–P_Ge(0)", "binding_eV": {"HSE06": 1.12}}, {"fermi_level": "the conduction band's bottom", "reaction": "N_Ge(-1) + P_Ge(+1) → N_Ge–P_Ge(0)", "binding_eV": {"HSE06": 1.12}}], "between_neutral_defects_in_HSE06": {"binding_eV": {"HSE06": 1.49}, "with_their_carriers_in_the_crystal": ["P_Ge(+1)"]}}, "stable_charges_in_HSE06": [0], "charge_transition_levels": [], "parts_alone": {"N_Ge": {"stable_charges_in_HSE06": [1, 0, -1], "charge_transition_levels": [{"transition": "(+1/0)", "above_valence_band_eV": {"HSE06": 0.31, "r2SCAN": 0.06, "r2SCAN_in_the_large_cell": 0.13}, "below_conduction_band_in_HSE06_eV": 0.44}, {"transition": "(0/-1)", "above_valence_band_eV": {"HSE06": 0.38, "r2SCAN": 0.24, "r2SCAN_in_the_large_cell": 0.22}, "below_conduction_band_in_HSE06_eV": 0.37}]}, "P_Ge": {"stable_charges_in_HSE06": [1], "charge_transition_levels": []}}, "states": [{"method": "HSE06, with r²SCAN's change to the finer mesh in its energy", "charge": 0, "stable_for_fermi_levels_eV": [0.0, 0.75], "net_spin_μB": 0, "structure": "One P lies on a 4-fold site of Ge, with 3 Ge at 2.36 Å. One N lies 0.74 Å from a 4-fold site of Ge, with 3 Ge at 1.93 Å. Those two atoms are 3.23 Å apart.", "energy_eV": {"HSE06": 7453.865}, "of_which_Kumagai_Oba_correction_eV": 0, "nearest_atoms": ["P 0.93 0.93 0.94", "N -0.93 -0.93 -0.94", "Ge 0.55 -1.81 -1.81", "Ge -1.81 0.55 -1.81", "Ge -1.80 -1.80 0.55", "Ge 2.34 -0.35 2.33", "Ge -0.35 2.34 2.33", "Ge 2.33 2.33 -0.35"]}], "search": {"charges_tried": [-2, -1, 0, 1, 2, 3, 4], "r2SCAN_relaxations_in_the_small_cell": 416, "r2SCAN_relaxations_in_the_main_cell": 36, "HSE06_relaxations": 1}, "host_crystal": {"lattice": "relaxed in r²SCAN", "primitive_cell_Å": ["0.0000 2.8377 -2.8377", "-2.8373 -2.8377 0.0000", "0.0000 2.8377 2.8377"], "atoms_Å": ["Ge -2.1280 0.7094 -2.1283", "Ge -0.7093 2.1283 2.1283"], "static_permittivity_in_r2SCAN_xx_yy_zz": [17.6, 17.6, 17.6], "supercells": {"small": {"atoms": 64, "nearest_image_Å": 11.3}, "main": {"atoms": 216, "nearest_image_Å": 17.0, "matrix": [[3, 6, 3], [3, 0, 3], [3, 0, -3]], "k_point": [0.23, -0.23, -0.25]}, "large": {"atoms": 440, "nearest_image_Å": 23.7}}}, "run_times": ["search of many r²SCAN relaxations, four at a time, in the small cell, 11 runs (64 atoms): 1,328 to 2,868 s each on 16 vCPUs (AMD EPYC).", "r²SCAN relaxation, in the main cell: 79 s on 32 vCPUs (AMD EPYC).", "r²SCAN relaxation, in the main cell, 39 runs: 6 to 23 s each on one H100.", "HSE06 band edges, in the primitive cell (2 atoms): 10 s on 32 vCPUs (AMD EPYC).", "r²SCAN band edges, in the primitive cell, 2 runs (2 atoms): 6 to 20 s each on 32 vCPUs (AMD EPYC).", "HSE06 relaxation, in the main cell, 2 runs: 16 to 18 s each on one H100.", "r²SCAN single point, in the main cell on 2×2×2 k-points: 239 s on 32 vCPUs (AMD EPYC).", "r²SCAN single point, in the main cell on 2×2×2 k-points, 13 runs: 10 to 23 s each on one H100.", "r²SCAN single point, in the main cell: 5 s on one H100.", "r²SCAN relaxation, in the large cell, 2 runs: 14 to 17 s each on one H100."]}